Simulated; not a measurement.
{"formula": "Ni5IrSe12", "space_group": "C2/m", "property": "orbital make-up of the electronic states", "method": {"name": "r²SCAN+rVV10, with Löwdin's projections of the states", "program": "our DFT code", "known_error": "In our tests on 61 crystals, our DFT code and VASP agreed within 0.05 eV on a centre and 1 point on a share nine times in ten, but another choice of orbitals often changes a share by 10 to 60% of itself, and typically moves a centre by 0.1 eV, or by 0.3 for an early metal's d and 0.7 for a metal's p."}, "notes": ["Our DFT code projects the states on free atoms' orbitals, made orthogonal by Löwdin's method, and our own script averages over energy, so counts and shares are approximate.", "A shell's centre is the mean energy of the middle 80% of its filled states, over all its element's atoms, and its marks are the means around their 10% and 90% points. Its count includes its share of the bonds, so a formally empty shell has one too.", "Energies are from the Fermi level, and states are counted down to −12 eV, or −17 for Se 4p. A shell may have gaps between its marks, so its centre is a mean and needn't be a level. Weight in a distant band can pull a mark far out, and the centre too.", "Densities of states are of both spins, and are converged to about 5%, except beside narrow peaks and in dips. Those at the Fermi level are averaged over about 0.1 eV, so beside a steep edge they take in its tail.", "The rest of the states lies in shells that aren't named, such as most elements' outer s, or in no orbital, as between the atoms. Most metals' empty p shells aren't projected on, so their neighbours' counts and shares take in part of that weight.", "These states are calculated without spin–orbit coupling, which would split Ir 5d and Se 4p."], "values": {"filled_shells": {"Ni 3d": {"electrons_per_atom": 8.6, "centre_eV": -2.87, "lower_mark_eV": -4.5, "upper_mark_eV": -1.6}, "Ir 5d": {"electrons_per_atom": 7.6, "centre_eV": -2.89, "lower_mark_eV": -5.5, "upper_mark_eV": -0.8}, "Se 4p": {"electrons_per_atom": 4.3, "centre_eV": -3.64, "lower_mark_eV": -6.0, "upper_mark_eV": -1.0}}, "states_at_the_fermi_level_per_eV_per_atom": 0.21, "mean_states_per_eV_per_atom_in_ranges_from_the_fermi_level": {"−1.5 to 0 eV": 0.55, "−0.3 to 0 eV": 0.33, "0 to 0.3 eV": 0.36, "0 to 1.5 eV": 0.67}, "shares_at_the_fermi_level_percent": {"Se 4p": 72, "Ni 3d": 19, "Ir 5d": 5, "the rest": 4}, "states_at_the_fermi_level_per_eV_per_atom_of_its_element": {"Ni 3d": 0.14, "Ir 5d": 0.2, "Se 4p": 0.23}}, "structure": {"cell": {"a": 6.164, "b": 10.67, "c": 10.66, "beta": 101.12}, "sites": [["Ni", "2a", 0, 0, 0], ["Ni", "4g", 0, 0.3331, 0], ["Ni", "4h", 0, 0.1667, 0.5], ["Ir", "2d", 0, 0.5, 0.5], ["Se", "4i", 0.1145, 0, 0.3811], ["Se", "4i", 0.2957, 0, 0.8847], ["Se", "8j", 0.206, 0.1662, 0.1164], ["Se", "8j", 0.1334, 0.327, 0.3811]], "relaxed_in": "r²SCAN+rVV10", "starting_structure": "a calculated one from the Alexandria database"}, "ground_state": {"method": "r²SCAN+rVV10", "program": "our DFT code", "energy_above_hull_meV_per_atom": 18, "magnetic_order": "none"}, "notes_on_the_results": {"notes": ["Within 1.5 eV of the Fermi level the density of states, per eV and atom and averaged over about 0.1 eV, is highest (0.96) at +1.30 eV. Within 1.5 eV of the Fermi level it is lowest (0.21) at the Fermi level."]}, "run_times": {"this_property": ["Our DFT code, r²SCAN+rVV10 single point with density of states (18 atoms, 196 k-points, 1,183-point k-mesh for the density of states): 79 s on 16 vCPUs (AMD EPYC)."]}}